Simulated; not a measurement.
{"material": "AlN with Ga on 8.33% of the cation sites and Lu on 8.33% of the cation sites, stress-free", "wanted": "its permittivity, stiffness and piezoelectric constants", "series": ["AlN with 4 X on cation sites and 4 Lu on cation sites, in a cell of 48 formula units, stress-free: the element X changes", "AlN with 4 Ga on cation sites and 4 X on cation sites, in a cell of 48 formula units, stress-free: the element X changes", "AlN with n Ga on cation sites and n Lu on cation sites, in a cell of 48 formula units, stress-free: the number n changes"], "method": "Plane-wave PAW DFT in our DFT code, at 0 K, in a neutral periodic cell of 48 formula units, Al40Ga4Lu4N48, with a smooth cutoff centred at 570 eV (510 in HSE06). Structures were searched with the learned potential PET-MAD, and relaxed on the forces of r²SCAN+rVV10. The cations are in one fixed quasi-random arrangement. The cell's a and c are relaxed, and it keeps its hexagonal shape. Values in r²SCAN, PBEsol, LDA and HSE06 are each relaxed again in that functional, on its own lattice. Gaps are between the last filled and the first empty level on four k-points that include Γ, after a search for lower electronic states. Optical permittivities and Born charges are by perturbation theory, on k-points that our DFT code refines. The ions' harmonic response, the stiffness and the Berry phases are by finite differences on the k-point (¼, ¼, ¼), and in HSE06 on those four points.", "definitions": "Permittivities are relative and at fixed strain, stiffnesses are at fixed field, and piezoelectric constants are the proper ones. All are those of one domain, with no part from moving walls, hopping defects or a change of phase. Axis 3 is c, from a cation to the anion that it bonds along c, and the tensors are averaged about it. d33f = e33/C33 and e31f = e31 − e33·C13/C33 are a clamped film's, kt² = e33²/(e33² + ε₀·ε33·C33), and the sound speed is the longitudinal one at open circuit. The effective polar frequency is that at which one vibration with all the Born charges' strength would give the ions' part of the permittivity. The shifts are means along axis 3, for a field or a strain along it, and linearity is tested only there. Coordinations are Hoppe's effective ones.", "known_errors": ["Mean errors of r²SCAN+rVV10 against measurements at room temperature, with marks that were set beforehand: undoped wurtzites' stiffness, 5% on 15 values (mark 10%); undoped wurtzites' piezoelectric constants, 17% on 6 values (mark 20%); undoped wurtzites' static permittivity, 8% on 5 values (mark 15%); AlScN's stiffness, 5% on 14 values (mark 10%) and 8% on 6 changes with doping (mark 50%); AlScN's piezoelectric constants e, 10% on 11 values (mark 20%) and 22% on 2 changes with doping (mark 50%); AlScN's piezoelectric constants d, 13% on 7 values (mark 30%); d33 in wurtzite alloys other than AlScN, 57% on 4 values (mark 30%), which misses; their gain in d33, 37% on 6 changes with doping (mark 50%); AlN alloys' coupling, 36% on 7 values (mark 30%) and 65% on 2 changes with doping (mark 50%), which misses; AlN alloys' sound speed, 6% on 5 values (mark 7%) and 20% on 3 changes with doping (mark 50%); AlN alloys' static permittivity, 19% on 8 values (mark 20%); wurtzites' optical permittivity, 12% on 11 values (mark 10%) and 37% on 5 changes with doping (mark 50%), which misses.", "For AlN and its alloys alone, the sizes were off by these amounts: static permittivity −35 to +15% (9 values); constants e −13 to +24% (14 values); constants d −22 to +28% (9 values); coupling −4 to +94% (7 values); stiffness −16 to +14% (19 values); optical permittivity −6 to −3% (3 values).", "Most alloys' measured values are films' or resonators', and laboratories differ by up to about half, so that error may not all be the method's. Strained films, GaN's piezoelectric constants and hosts other than AlN, GaN and ZnO weren't checked against measurements.", "Against denser k-meshes, in three alloys, the semilocal permittivities, stiffnesses and e33 moved by 0.2% at most, and the shears' e by under 2%.", "In 8 polar cells VASP, along our DFT code's patterns of shifts, differed on average by 12.6% in the ions' part of ε33, 1.2% in e33 and 0.3% in C33.", "In 12 nitride alloys, the standard deviation between two or three quasi-random arrangements was 0 to 8% in e33, 1 to 12% in d33f and 0 to 5% in ε33."], "phases": {"wurtzite": {"static_permittivity_33": {"r²SCAN+rVV10": 9.87, "r²SCAN": 9.9, "PBEsol": 10.53, "LDA": 10.25, "HSE06": 9.85}, "static_permittivity_11": {"r²SCAN+rVV10": 8.36, "r²SCAN": 8.39, "PBEsol": 8.88, "LDA": 8.67, "HSE06": 8.3}, "optical_permittivity_33": {"r²SCAN+rVV10": 4.69, "r²SCAN": 4.67, "PBEsol": 5.11, "LDA": 5.01, "HSE06": 4.56}, "optical_permittivity_11": {"r²SCAN+rVV10": 4.53, "r²SCAN": 4.51, "PBEsol": 4.92, "LDA": 4.83, "HSE06": 4.4}, "e33_C_per_m2": {"r²SCAN+rVV10": 1.55, "r²SCAN": 1.5, "PBEsol": 1.61, "LDA": 1.67, "HSE06": 1.57}, "e31_C_per_m2": {"r²SCAN+rVV10": -0.59, "r²SCAN": -0.57, "PBEsol": -0.61, "LDA": -0.64, "HSE06": -0.59}, "e15_C_per_m2": {"r²SCAN+rVV10": -0.33, "r²SCAN": -0.31, "PBEsol": -0.35, "LDA": -0.36, "HSE06": -0.33}, "d33_pm_per_V": {"r²SCAN+rVV10": 6.3, "r²SCAN": 6.1, "PBEsol": 7.3, "LDA": 7.3, "HSE06": 6.6}, "d31_pm_per_V": {"r²SCAN+rVV10": -2.6, "r²SCAN": -2.5, "PBEsol": -3.0, "LDA": -3.0, "HSE06": -2.7}, "d15_pm_per_V": {"r²SCAN+rVV10": -3.1, "r²SCAN": -2.9, "PBEsol": -3.5, "LDA": -3.6, "HSE06": -3.1}, "d33f_pm_per_V": {"r²SCAN+rVV10": 4.56, "r²SCAN": 4.42, "PBEsol": 5.13, "LDA": 5.08, "HSE06": 4.69}, "e31f_C_per_m2": {"r²SCAN+rVV10": -1.11, "r²SCAN": -1.06, "PBEsol": -1.19, "LDA": -1.25, "HSE06": -1.14}, "thickness_coupling_kt2_percent": {"r²SCAN+rVV10": 7.5, "r²SCAN": 7.0, "PBEsol": 8.1, "LDA": 8.5, "HSE06": 7.8}, "C33_GPa": {"r²SCAN+rVV10": 339, "r²SCAN": 339, "PBEsol": 313, "LDA": 328, "HSE06": 335}, "C11_GPa": {"r²SCAN+rVV10": 363, "r²SCAN": 362, "PBEsol": 339, "LDA": 355, "HSE06": 361}, "C12_GPa": {"r²SCAN+rVV10": 140, "r²SCAN": 137, "PBEsol": 135, "LDA": 143, "HSE06": 140}, "C13_GPa": {"r²SCAN+rVV10": 115, "r²SCAN": 112, "PBEsol": 113, "LDA": 120, "HSE06": 115}, "C44_GPa": {"r²SCAN+rVV10": 107, "r²SCAN": 107, "PBEsol": 98, "LDA": 102, "HSE06": 107}, "sound_speed_along_c_km_per_s": {"r²SCAN+rVV10": 9.19, "r²SCAN": 9.18, "PBEsol": 8.89, "LDA": 9.01, "HSE06": 9.16}, "gap_eV": {"r²SCAN+rVV10": 4.17, "r²SCAN": 4.18, "PBEsol": 3.51, "LDA": 3.77, "HSE06": 4.96}, "lattice_constants_A": {"r²SCAN+rVV10": [3.159, 5.039], "r²SCAN": [3.163, 5.047], "PBEsol": [3.167, 5.047], "LDA": [3.141, 5.006], "HSE06": [3.163, 5.037]}, "what_explains_them_in_r²SCAN+rVV10": {"c_over_a": 1.595, "mean_u": 0.3827, "least_and_most_buckling_of_a_column_A": [0.44, 0.65], "volume_per_cation_site_A3": 21.77, "density_g_per_cm3": 4.338, "by_element": {"Al": {"coordination": 4.0, "bond_A": 1.897, "bader_charge_e": 2.5, "born_charge_11_33_e": [2.57, 2.7], "shift_against_N_pm_per_MV_per_cm": 0.22, "shift_against_N_pm_per_percent_of_strain": 0.87}, "Ga": {"coordination": 4.0, "bond_A": 1.959, "bader_charge_e": 1.64, "born_charge_11_33_e": [2.58, 2.74], "shift_against_N_pm_per_MV_per_cm": 0.24, "shift_against_N_pm_per_percent_of_strain": 1.06}, "Lu": {"coordination": 4.0, "bond_A": 2.127, "bader_charge_e": 1.91, "born_charge_11_33_e": [2.81, 3.04], "shift_against_N_pm_per_MV_per_cm": 0.3, "shift_against_N_pm_per_percent_of_strain": 2.33}, "N": {"coordination": 3.9, "bond_A": 1.91, "bader_charge_e": -2.38, "born_charge_11_33_e": [-2.59, -2.73]}}, "largest_shear_stress_that_the_held_shape_leaves_GPa": 0.3, "effective_polar_frequency_11_33_per_cm": [640, 581], "ions'_part_of_the_permittivity_33": {"linear": 5.18, "between fields of ±1 MV/cm": 5.17}, "with_the_ions_clamped": {"e33_C_per_m2": -0.5, "C33_GPa": 443}, "ions'_part_of_e33_C_per_m2": {"linear": 2.05, "between strains of ±0.5%": 2.05}}}}, "changes": {"from": "AlN, stress-free", "the wurtzite phase's static permittivity along c": {"r²SCAN+rVV10": 0.72, "r²SCAN": 0.73, "PBEsol": 0.74, "LDA": 0.72, "HSE06": 0.7, "methods_agree_on_the_sign": "yes"}, "the wurtzite phase's e33, in C/m²": {"r²SCAN+rVV10": 0.04, "r²SCAN": 0.04, "PBEsol": 0.02, "LDA": 0.03, "HSE06": 0.04, "methods_agree_on_the_sign": "yes"}, "the wurtzite phase's d33 with its plane clamped, in pm/V": {"r²SCAN+rVV10": 0.64, "r²SCAN": 0.61, "PBEsol": 0.65, "LDA": 0.65, "HSE06": 0.67, "methods_agree_on_the_sign": "yes"}, "the wurtzite phase's thickness coupling kt², in %": {"r²SCAN+rVV10": 0.7, "r²SCAN": 0.6, "PBEsol": 0.5, "LDA": 0.6, "HSE06": 0.7, "methods_agree_on_the_sign": "yes"}, "the wurtzite phase's C33, in GPa": {"r²SCAN+rVV10": -45, "r²SCAN": -45, "PBEsol": -41, "LDA": -43, "HSE06": -46, "methods_agree_on_the_sign": "yes"}}, "r²SCAN+rVV10_structure_of_the_wurtzite_phase": {"cell_A": [[9.477, 0.0, 0.0], [0.0, 10.943, 0.0], [0.0, 0.0, 10.078]], "fractional_positions": {"Al": "0.0003 0.0010 0.9999; 0.1647 0.2473 0.9996; 0.9991 0.1618 0.2499; 0.1647 0.4097 0.2454; 0.9970 0.0001 0.5004; 0.1605 0.2468 0.4989; 0.0003 0.1654 0.7497; 0.1635 0.4136 0.7556; 0.0051 0.5039 0.9961; 0.1602 0.7558 0.9978; 0.0035 0.6748 0.2488; 0.1636 0.9241 0.2490; 0.9977 0.5002 0.5056; 0.1642 0.7567 0.5027; 0.0001 0.6679 0.7503; 0.1651 0.9198 0.7505; 0.3317 0.0018 0.9999; 0.5003 0.2459 0.0010; 0.3308 0.1677 0.2485; 0.5033 0.4025 0.2458; 0.5056 0.2447 0.4977; 0.3321 0.1670 0.7500; 0.3329 0.4910 0.0004; 0.5010 0.7562 0.9931; 0.4981 0.9261 0.2504; 0.5001 0.7568 0.5102; 0.4999 0.9213 0.7502; 0.8341 0.2456 0.9957; 0.6685 0.1606 0.2507; 0.6701 0.9990 0.5000; 0.8333 0.2482 0.5059; 0.6670 0.1647 0.7491; 0.8359 0.4155 0.7523; 0.6646 0.4984 0.9928; 0.8373 0.7522 0.9959; 0.8379 0.9194 0.2494; 0.6701 0.4976 0.5114; 0.8349 0.7505 0.5067; 0.6682 0.6686 0.7509; 0.8342 0.9179 0.7497", "Ga": "0.3321 0.0023 0.4998; 0.5008 0.4115 0.7549; 0.3305 0.6689 0.7584; 0.6672 0.0001 0.0013", "Lu": "0.3282 0.6677 0.2346; 0.3342 0.4965 0.4965; 0.8392 0.4137 0.2467; 0.6661 0.6713 0.2499", "N": "0.9999 0.0024 0.1891; 0.1615 0.2452 0.1888; 0.9959 0.1640 0.4410; 0.1448 0.4069 0.4327; 0.9993 0.0008 0.6895; 0.1657 0.2496 0.6896; 0.0009 0.1651 0.9377; 0.1650 0.4125 0.9423; 0.0221 0.5146 0.1820; 0.1494 0.7679 0.1826; 0.0002 0.6670 0.4422; 0.1605 0.9197 0.4390; 0.0020 0.5010 0.6952; 0.1621 0.7547 0.6924; 0.0007 0.6680 0.9364; 0.1664 0.9200 0.9386; 0.3306 0.0044 0.1909; 0.5023 0.2387 0.1898; 0.3321 0.1732 0.4383; 0.5231 0.4054 0.4343; 0.3319 0.0013 0.6941; 0.5000 0.2436 0.6872; 0.3324 0.1674 0.9401; 0.4998 0.4114 0.9454; 0.3356 0.4738 0.1907; 0.4997 0.7742 0.1753; 0.3337 0.6861 0.4488; 0.5049 0.9188 0.4408; 0.3286 0.4977 0.7086; 0.5017 0.7544 0.6991; 0.3306 0.6651 0.9579; 0.4954 0.9205 0.9363; 0.6688 0.9982 0.1959; 0.8335 0.2301 0.1824; 0.6713 0.1631 0.4414; 0.8336 0.4162 0.4616; 0.6680 0.9995 0.6898; 0.8336 0.2486 0.6950; 0.6659 0.1691 0.9367; 0.8368 0.4160 0.9450; 0.6509 0.4915 0.1761; 0.8491 0.7600 0.1826; 0.6652 0.6664 0.4654; 0.8340 0.9140 0.4409; 0.6695 0.5006 0.6999; 0.8352 0.7516 0.6946; 0.6677 0.6682 0.9421; 0.8375 0.9170 0.9377"}}, "run_times": ["one phase's search with PET-MAD, and its r²SCAN+rVV10 relaxations in our DFT code, 2 runs (96 atoms): 136 to 180 s each on 8 vCPUs (Intel Xeon).", "r²SCAN+rVV10 relaxations and responses to fields and strains, for 1 phase, in our DFT code (96 atoms): 1,341 s on 16 vCPUs (AMD EPYC 9755).", "the phases relaxed again in r²SCAN, in our DFT code, with steps from PET-MAD (96 atoms): 50 s on 8 vCPUs (AMD EPYC).", "r²SCAN relaxations and responses to fields and strains, for 1 phase, in our DFT code (96 atoms): 527 s on 16 vCPUs (AMD EPYC).", "the phases relaxed again in PBEsol, in our DFT code, with steps from PET-MAD (96 atoms): 33 s on 8 vCPUs (AMD EPYC).", "PBEsol relaxations and responses to fields and strains, for 1 phase, in our DFT code (96 atoms): 429 s on 16 vCPUs (Intel Xeon 6975P-C).", "the phases relaxed again in LDA, in our DFT code, with steps from PET-MAD (96 atoms): 39 s on 8 vCPUs (Intel Xeon).", "LDA relaxations and responses to fields and strains, for 1 phase, in our DFT code (96 atoms): 621 s on 16 vCPUs (Intel Xeon).", "HSE06 relaxations and responses to fields and strains, for 1 phase, in our DFT code (96 atoms): 3,647 s on 16 vCPUs (AMD EPYC)."]}